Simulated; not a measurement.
{"formula": "PaSnI6", "space_group": "C2/m", "property": "effective masses", "method": {"name": "r²SCAN+rVV10 without spin–orbit coupling or phonons, as the bare bands' conductivity masses, averaged over each edge's carriers at 300 K", "program": "The DFT code and BoltzTraP2 26.3.1"}, "notes": ["A carrier's mass is the harmonic mean over directions.", "The distance to the next band is the least at one k-point, among the states within 0.1 eV of the edge.", "The moments are held in their order, which a real crystal may have lost at 300 K. Another order, even of nearly the same energy, can halve or double a heavy mass.", "Values are capped at 50 mₑ. A heavier mass is only rough, and the interpolation's noise can make it far too light.", "In reality an actinide's 5f bands are much changed by spin–orbit coupling and by correlation, which are left out, so the figures for any edge that is made of them are only a rough guide.", "The remaining notes are on the crystal's structure and ground state.", "Few compounds of Pa have been made, so a missing competing phase is likelier than usual.", "A partly filled 5f shell has several states in r²SCAN, and a calculation can end in one that is up to 0.1 eV per atom above the lowest, with another gap and another ranking of the magnetic orders.", "r²SCAN puts the filled 5f levels of protactinium too high and the empty ones too low, so the real gap may be much wider than r²SCAN's, as it was by 1.5 to 2 eV in our tests of three dioxides.", "With spin–orbit coupling a gap in r²SCAN+rVV10 is usually too narrow, so it needn't be nearer the real one than the gap without.", "r²SCAN+rVV10 can choose the wrong magnetic order, or give one to a crystal that really has none."], "caution": "Some of these results are doubtful; see the notes after them.", "structure": {"cell": {"a": 7.63, "b": 12.74, "c": 7.602, "beta": 108.06}, "sites": [["Pa", "2a", 0, 0, 0], ["Sn", "2d", 0, 0.5, 0.5], ["I", "4i", 0.2493, 0, 0.7611], ["I", "8j", 0.2383, 0.1676, 0.2458]], "relaxed_in": "r²SCAN+rVV10", "starting_structure": "a calculated one from the Alexandria database"}, "values": {"electron_mass_mₑ": 4.1, "electron_masses_by_direction_mₑ": {"at 14° from [10−1]": 1.5, "at 14° from [101]": 12, "along b": "over 50"}, "electron_mass_within_layers_mₑ": 2.7, "electron_density_of_states_mass_mₑ": 6.8, "effective_density_of_conduction_states_at_300_K_per_cm3": 4.4e+20, "distance_to_the_next_conduction_band_of_its_spin_eV": 0.06, "hole_mass_mₑ": "over 50", "hole_masses_by_direction_mₑ": {"along b": "over 50", "along a": "over 50", "normal to the ab plane": "over 50"}, "hole_mass_within_layers_mₑ": "over 50", "hole_density_of_states_mass_mₑ": 21, "effective_density_of_valence_states_at_300_K_per_cm3": 2.4e+21, "distance_to_the_next_valence_band_of_its_spin_eV": 0.79}, "ground_state": {"method": "r²SCAN+rVV10", "program": "dft", "energy_above_hull_meV_per_atom": 11, "magnetic_order": "antiferromagnetic"}, "notes_on_the_results": {"notes": ["Electrons: 1.54 mₑ at 14° from [10−1], 12.2 at 14° from [101] and 340 along b, with a harmonic mean of 4.08. Within the layers the mass runs from 1.54 mₑ at 14° from [10−1] to 12.2 at 14° from [101], with a harmonic mean of 2.73. Their density-of-states mass, with all bands and valleys, is 6.78 mₑ. At the edge's own wavevector, the next band of its spin lies 0.15 eV higher. Among the states within 0.1 eV of the edge, that vertical distance falls to about 0.06 eV.", "Holes: 1400 mₑ along b, 1900 along a and 34000 normal to the ab plane, with a harmonic mean of 2400. Within the layers the mass runs from 1900 mₑ along a to 35000 normal to the ab plane, with a harmonic mean of 3700. Their density-of-states mass, with all bands and valleys, is 21.2 mₑ. At the edge's own wavevector, the next band of its spin lies 0.79 eV lower. Among the states within 0.1 eV of the edge, that vertical distance is no smaller.", "HSE06 puts a band edge in another valley, so the masses may differ from these.", "The gap of these bands, 1.01 eV, is well under HSE06's, 2.68, so their edges may be other states than the real ones, or have other shapes.", "The magnetic cell is twice as large as the crystal's primitive cell. That folds the bands, so the next band can be the same one, brought from another wavevector.", "The remaining notes are on the crystal's structure and ground state.", "The ground state's moments on protactinium are the spins alone, without the orbital moments that spin–orbit coupling brings. The real moments on protactinium, and their order, may be quite different, or they may vanish.", "The spins lie 7.4 Å or more apart and hardly couple, so they would be paramagnetic at all but the lowest temperatures."], "on_the_method": {"known_error": "We have no test on magnets or on bands as narrow as its electrons' and holes', whose masses depend strongly on the functional, and whose real carriers often hop as small polarons."}}, "run_times": {"this_property": ["r²SCAN+rVV10 single point with band energies, 6 runs (16 atoms, 60 k-points, spin-polarised): from 18 s (bands at 1 k-point) to 5.0 min (bands at 320 k-points) on 16 vCPUs (Intel Xeon), summing to 12 min.", "BoltzTraP2, band interpolation and Boltzmann transport (16 atoms, 10 bands, 268 irreducible k-points): 8 s on 4 vCPUs (Intel Xeon).", "Together these used 3.3 vCPU-hours."]}}